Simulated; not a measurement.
{"formula": "Bi2WO6", "space_group": "Pca2_1", "property": "relaxed structure and ground state", "method": {"name": "MS2", "program": "VASP 6.6.1", "in_general": "The crystal is relaxed with density functional theory in VASP, a plane-wave PAW code, using MS2, a meta-GGA functional, with spin. DFT starts from a learned potential's guess (PET-MAD or PET-OMat) where that lies near the starting structure, and from the starting structure too where the guess goes far. A few collinear magnetic orders are tried wherever a moment survives, and the relaxation keeps the starting symmetry unless such an order lowers it. All this is at 0 K, for perfectly ordered crystals, without zero-point energy, spin–orbit coupling, a Hubbard U or long-range dispersion forces. VASP gives the energies, forces and stresses, and our own optimiser moves the atoms and the cell, with the stress corrected for the finite cutoff. In our tests, runs on one structure settled in states up to 0.17 eV per atom apart, and volumes were up to 8% too small.", "caveats": ["Spin–orbit coupling, which is left out, may narrow this gap. In our tests on 266 insulators with bismuth, pooled over methods from PBE and r²SCAN to hybrids and G₀W₀, it took 0.45 eV off the gap in the median, and up to 1.7."]}, "structure": {"cell": {"a": 5.462, "b": 16.514, "c": 5.471}, "sites": [["Bi", "4a", 0.022, 0.077, 0], ["Bi", "4a", 0.0228, 0.5771, 0.4901], ["W", "4a", -0.0041, 0.7503, 0.024], ["O", "4a", 0.0725, 0.1418, 0.6023], ["O", "4a", 0.0776, 0.6426, 0.0899], ["O", "4a", 0.2154, 0.7703, 0.7866], ["O", "4a", 0.2272, 0.2697, 0.842], ["O", "4a", 0.2392, 0.9993, 0.2796], ["O", "4a", 0.2391, 0.4994, 0.769]], "relaxed_in": "MS2", "starting_structure": "a measured one from the Crystallography Open Database", "before_relaxation": {"space_group": "Pca2_1", "cell": {"a": 5.434, "b": 16.432, "c": 5.456}, "sites": [["Bi", "4a", 0.0141, 0.0747, 0], ["Bi", "4a", 0.0261, 0.5803, 0.488], ["W", "4a", 0.0016, 0.7512, 0.015], ["O", "4a", 0.045, 0.1388, 0.595], ["O", "4a", 0.071, 0.6435, 0.078], ["O", "4a", 0.205, 0.7651, 0.771], ["O", "4a", 0.212, 0.265, 0.848], ["O", "4a", 0.238, 0.999, 0.282], ["O", "4a", 0.241, 0.5032, 0.773]]}}, "values": {"volume_Å3_per_atom": 13.71, "density_g_per_cm3": 9.39, "formation_energy_eV_per_atom": -1.707, "band_gap_eV": 2.26, "least_direct_gap_eV": 2.26, "magnetic_order": "none"}, "measured": ["Measured at 296 K: a = 5.434 Å, b = 16.432 Å and c = 5.456 Å (Okudera et al., Acta Crystallographica B, 2018; COD 2108252). The relaxed volume is 1.3% larger. In the measured cell, the relaxed fractional coordinates put every atom within 0.16 Å of its measured place."], "notes_on_the_results": {"notes": ["Relaxed Bi₂WO₆: space group Pca2_1, 36 atoms in the primitive cell, 13.71 Å³ per atom, 9.39 g/cm³", "Neighbours: Bi1 has 6 O at 2.19 to 2.52 Å. Bi2 has 7 O (6 at 2.19 to 2.52 and 1 at 2.99 Å) [3 more O at 3.47 to 3.57 Å]. W has 6 O (4 at 1.80 to 1.87 and 2 at 2.15 to 2.16 Å) [WO₆ octahedron, uneven bonds, angles 80 to 100°]. O1 and O2 have 1 W at 1.87 Å and 2 Bi at 2.44 to 2.52 Å. O3 has 2 W at 1.80 and 2.16 Å (160° apart). O4 has 2 W at 1.80 and 2.15 Å (152° apart) and 1 Bi at 2.99 Å. O5 and O6 have 4 Bi at 2.19 to 2.52 Å. The shortest Bi–Bi distance is 3.69 Å, W–W 3.83 Å and Bi–W 3.83 Å.", "DFT ends in this structure both from the starting structure and from a learned potential's guess.", "Formation energy: −1.707 eV per atom, from rhombohedral Bi (space group R-3m), bcc W (space group Im-3m) and O₂ molecules.", "Magnetism: no moments survive from a start with parallel spins.", "Band gap (MS2): 2.26 eV, direct, at Γ. Spin–orbit coupling, which is left out, may narrow this gap. In our tests on 266 insulators with bismuth, pooled over methods from PBE and r²SCAN to hybrids and G₀W₀, it took 0.45 eV off the gap in the median, and up to 1.7."]}, "run_times": {"this_calculation": ["The learned potential PET-MAD, first guess at the structure, which DFT may not use (36 atoms): 10 s on 4 vCPUs (AMD EPYC).", "VASP, MS2 single point, 2 runs (36 atoms, 12 k-points, spin-polarised, light settings): 20 to 22 min each on 4 vCPUs (Intel Xeon).", "VASP, MS2 single point (36 atoms, 50 k-points): 9.4 min on 16 vCPUs (Intel Xeon).", "The learned potential PET-OMat, finite-difference Hessian to precondition DFT's relaxation, 2 runs (36 atoms): 14 to 18 s each on 4 vCPUs (AMD EPYC).", "VASP, MS2 relaxation, 2 runs (36 atoms): 30 min (9 k-points, 9 steps) and 38 min (12 k-points, 5 steps) on 16 vCPUs (AMD EPYC).", "VASP, MS2 single point with band energies (36 atoms, 18 k-points, bands at 51 k-points): 23 min on 16 vCPUs (Intel Xeon).", "Together these used 30 vCPU-hours."]}}